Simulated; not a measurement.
{"formula": "TiAu2", "space_group": "I4/mmm", "property": "magnetic moments under pressure", "method": {"name": "r²SCAN, from cells of slightly less and more volume with the shape and atoms relaxed, at 0 K", "program": "dft", "known_error": "In our tests of r²SCAN on three strongly magnetic metals, the net moment's fall with pressure was within 12% of the measured one in two of them, but three times too small in YFe₂, and in 29 crystals whose d ln m/d ln V was 1 or more, another meta-GGA found no magnetic order in half, and typically differed by a factor of two in the rest."}, "notes": ["The values leave out spin–orbit coupling.", "The remaining notes are on the crystal's structure and ground state.", "r²SCAN can give a metal moments that are too large, or that the real one lacks, and can choose the wrong order."], "caution": "Some of these results are doubtful; see the notes after them.", "structure": {"cell": {"a": 3.434, "c": 8.585}, "sites": [["Ti", "2a", 0, 0, 0], ["Au", "4e", 0, 0, 0.3356]], "relaxed_in": "r²SCAN", "starting_structure": "a calculated one from the Materials Project"}, "values": {"log_moment_slope_with_log_volume": 2.03, "hydrostatic_bulk_modulus_GPa": 161}, "ground_state": {"method": "r²SCAN", "program": "dft", "energy_above_hull_meV_per_atom": 0, "magnetic_order": "antiferromagnetic"}, "notes_on_the_results": {"notes": ["With 2% less and more volume (steps of 0.02 in ln V), and the shape and atoms relaxed, in the same magnetic order, the pressure changes by +3.40 and −3.05 GPa, which is a bulk modulus of 161 GPa. Each 1% of volume changes a by 0.36% and c by 0.28%.", "The integral of the spin density's size, which is 0.30 μB per atom, changes by −3.93% when squeezed and by +4.17% when stretched, so d ln m/d ln V is 2.03.", "In this method a strain lowers the structure's energy, so it is mechanically unstable, and these results are for it with its symmetry kept."]}, "run_times": {"this_property": ["r²SCAN relaxation in a fixed cell, 5 runs (6 atoms, 784 k-points, spin-polarised): from 12 s (1 step) to 60 s (3 steps) on 16 vCPUs, summing to 2.9 min."]}}